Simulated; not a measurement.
{"material": "amorphous Y₀.₉Nb₀.₁O₁.₆ on GaN", "family": "amorphous insulators on GaN and silicon carbide", "design": {"channel": "GaN", "host": "Y", "guest": "Nb", "share": 0.1, "nitrogen": 0}, "what": "one periodic stack of amorphous Y₀.₉Nb₀.₁O₁.₆ and GaN(0001), with two interfaces", "formula": "Ga120Nb4Y36H18N120O73", "method": "Quenched from the melt with the learned potential PET-MAD, and partly relaxed in r²SCAN with the channel's inner planes held. The barriers use this stack's line-up, HSE06 edges for the channel, and dielectric-dependent PBE0 edges for the vibrating glass. The channel is two mirrored halves, whose backs are capped with hydrogen and face each other across a gap.", "check_against_measurements": {"summary": "Barriers for holes were compared with 18 photoemission values from three groups, mostly of simple oxides on GaN. A change of insulator within one group's values was 0.63 eV off, against 1.03 eV for predicting no change, but among the metal oxides alone it was hardly better than predicting no change. Barriers for electrons failed the same check (1.6 eV off, no better than no change), and oxynitrides, the interface's own dipole and the other properties are unchecked.", "properties": {"barrier for holes": {"bar": "missed, with an error in a change of 0.63 eV, where 0.5 was allowed and predicting no change gives 1.03", "least_change_taken_as_resolved": "0.65 eV"}}, "failed": {"barrier for electrons": "an error in a change of 1.63 eV, against a bar of 0.50 and 1.60 for predicting no change"}}, "known_limit": "Against 12 measured cases on GaN and SiC, ten of this method's conduction edges were within about 0.8 eV, as often high as low. MgO's was about 3 eV too low, and that of an oxide of Al and Ti 1.5 eV too high. So a change in the barrier for electrons between insulators was no better than predicting none.", "caveats": ["By our own rule, a cell is partly crystallised if its cations' strongest Bragg peak is over half a perfect crystal's. Glassy ones have 0.15 to 0.4 of it, and some lie between.", "The hybrid's gaps of these glasses can miss those of real films by about 2 eV either way. Silica's is 9.9 eV against a measured 8.9 (Afanas'ev and Stesmans, 2000), and MgO's barriers on GaN are 2.3 eV for holes and 0.1 for electrons, against a measured 1.2 and 2.8 (Supardan and colleagues, 2019)."], "quench_ps": 13.8, "partly_crystallised": false, "strongest_bragg_peak_of_the_cations": 0.261, "barriers_ev": {"electrons": 1.519, "holes": 1.028}, "r2scan_gap_at_one_k_point_ev": 2.309, "largest_force_left_ev_angstrom": 0.052, "structure_from_learned_potential": {"lattice_angstrom": [[9.567, 5.524, 0.0], [-9.567, 5.524, 0.0], [0.0, 0.0, 48.311]], "sites_fractional": [["Ga", 0.0011, 0.5007, 0.5798], ["Ga", 0.1574, 0.8239, 0.5808], ["Ga", 0.0038, 0.0065, 0.5812], ["Ga", 0.1678, 0.3375, 0.5818], ["Ga", 0.3305, 0.6679, 0.578], ["Ga", 0.3229, 0.1622, 0.5846], ["Ga", 0.4977, 0.4993, 0.5739], ["Ga", 0.6671, 0.8364, 0.581], ["Ga", 0.4921, 0.998, 0.583], ["Ga", 0.666, 0.3347, 0.5843], ["Ga", 0.8331, 0.676, 0.582], ["Ga", 0.8324, 0.1675, 0.5737], ["N", 0.1632, 0.6633, 0.5653], ["N", 0.3277, 0.9981, 0.5686], ["N", 0.1674, 0.1723, 0.5673], ["N", 0.3329, 0.5009, 0.566], ["N", 0.5017, 0.8383, 0.5674], ["N", 0.4972, 0.3295, 0.5696], ["N", 0.6643, 0.6685, 0.5671], ["N", 0.8328, 0.0006, 0.5668], ["N", 0.6627, 0.1674, 0.569], ["N", 0.8298, 0.5031, 0.5691], ["N", 0.9967, 0.8372, 0.5671], ["N", 0.9997, 0.333, 0.5664], ["Ga", 0.166, 0.6668, 0.5261], ["Ga", 0.332, 0.9996, 0.5281], ["Ga", 0.1673, 0.1674, 0.5276], ["Ga", 0.3317, 0.4997, 0.5258], ["Ga", 0.5007, 0.8348, 0.5272], ["Ga", 0.499, 0.3301, 0.5275], ["Ga", 0.6683, 0.6683, 0.5263], ["Ga", 0.834, 0.9987, 0.5262], ["Ga", 0.6639, 0.1664, 0.5271], ["Ga", 0.8326, 0.5006, 0.5281], ["Ga", 0.0001, 0.834, 0.5272], ["Ga", 0.002, 0.3349, 0.5261], ["N", 0.0, 0.5, 0.5138], ["N", 0.1667, 0.8333, 0.5138], ["N", 0.0, 0.0, 0.5138], ["N", 0.1667, 0.3333, 0.5138], ["N", 0.3333, 0.6667, 0.5138], ["N", 0.3333, 0.1667, 0.5138], ["N", 0.5, 0.5, 0.5138], ["N", 0.6667, 0.8333, 0.5138], ["N", 0.5, 0.0, 0.5138], ["N", 0.6667, 0.3333, 0.5138], ["N", 0.8333, 0.6667, 0.5138], ["N", 0.8333, 0.1667, 0.5138], ["Ga", 0.0, 0.5, 0.4732], ["Ga", 0.1667, 0.8333, 0.4732], ["Ga", 0.0, 0.0, 0.4732], ["Ga", 0.1667, 0.3333, 0.4732], ["Ga", 0.3333, 0.6667, 0.4732], ["Ga", 0.3333, 0.1667, 0.4732], ["Ga", 0.5, 0.5, 0.4732], ["Ga", 0.6667, 0.8333, 0.4732], ["Ga", 0.5, 0.0, 0.4732], ["Ga", 0.6667, 0.3333, 0.4732], ["Ga", 0.8333, 0.6667, 0.4732], ["Ga", 0.8333, 0.1667, 0.4732], ["N", 0.1667, 0.6667, 0.46], ["N", 0.3333, 1.0, 0.46], ["N", 0.1667, 0.1667, 0.46], ["N", 0.3333, 0.5, 0.46], ["N", 0.5, 0.8333, 0.46], ["N", 0.5, 0.3333, 0.46], ["N", 0.6667, 0.6667, 0.46], ["N", 0.8333, 1.0, 0.46], ["N", 0.6667, 0.1667, 0.46], ["N", 0.8333, 0.5, 0.46], ["N", 0.0, 0.8333, 0.46], ["N", 1.0, 0.3333, 0.46], ["Ga", 0.1667, 0.6667, 0.4195], ["Ga", 0.3333, 1.0, 0.4195], ["Ga", 0.1667, 0.1667, 0.4195], ["Ga", 0.3333, 0.5, 0.4195], ["Ga", 0.5, 0.8333, 0.4195], ["Ga", 0.5, 0.3333, 0.4195], ["Ga", 0.6667, 0.6667, 0.4195], ["Ga", 0.8333, 1.0, 0.4195], ["Ga", 0.6667, 0.1667, 0.4195], ["Ga", 0.8333, 0.5, 0.4195], ["Ga", 0.0, 0.8333, 0.4195], ["Ga", 1.0, 0.3333, 0.4195], ["N", 0.0, 0.5, 0.4062], ["N", 0.1667, 0.8333, 0.4062], ["N", 0.0, 0.0, 0.4062], ["N", 0.1667, 0.3333, 0.4062], ["N", 0.3333, 0.6667, 0.4062], ["N", 0.3333, 0.1667, 0.4062], ["N", 0.5, 0.5, 0.4062], ["N", 0.6667, 0.8333, 0.4062], ["N", 0.5, 0.0, 0.4062], ["N", 0.6667, 0.3333, 0.4062], ["N", 0.8333, 0.6667, 0.4062], ["N", 0.8333, 0.1667, 0.4062], ["Ga", 0.0, 0.5, 0.3657], ["Ga", 0.1667, 0.8333, 0.3657], ["Ga", 0.0, 0.0, 0.3657], ["Ga", 0.1667, 0.3333, 0.3657], ["Ga", 0.3333, 0.6667, 0.3657], ["Ga", 0.3333, 0.1667, 0.3657], ["Ga", 0.5, 0.5, 0.3657], ["Ga", 0.6667, 0.8333, 0.3657], ["Ga", 0.5, 0.0, 0.3657], ["Ga", 0.6667, 0.3333, 0.3657], ["Ga", 0.8333, 0.6667, 0.3657], ["Ga", 0.8333, 0.1667, 0.3657], ["N", 0.1667, 0.6667, 0.3525], ["N", 0.3333, 1.0, 0.3525], ["N", 0.1667, 0.1667, 0.3525], ["N", 0.3333, 0.5, 0.3525], ["N", 0.5, 0.8333, 0.3525], ["N", 0.5, 0.3333, 0.3525], ["N", 0.6667, 0.6667, 0.3525], ["N", 0.8333, 1.0, 0.3525], ["N", 0.6667, 0.1667, 0.3525], ["N", 0.8333, 0.5, 0.3525], ["N", 0.0, 0.8333, 0.3525], ["N", 1.0, 0.3333, 0.3525], ["H", 0.3333, 1.0, 0.3314], ["H", 0.1667, 0.1667, 0.3314], ["H", 0.3333, 0.5, 0.3314], ["H", 0.5, 0.8333, 0.3314], ["H", 0.6667, 0.6667, 0.3314], ["H", 0.6667, 0.1667, 0.3314], ["H", 0.8333, 0.5, 0.3314], ["H", 0.0, 0.8333, 0.3314], ["H", 1.0, 0.3333, 0.3314], ["Ga", 0.0022, 0.5045, 0.9999], ["Ga", 0.1655, 0.8297, 0.9997], ["Ga", 0.9963, 0.0013, 0.0014], ["Ga", 0.1662, 0.3333, 0.0077], ["Ga", 0.3368, 0.6651, 0.9984], ["Ga", 0.3328, 0.1662, 0.9987], ["Ga", 0.4964, 0.4922, 0.9991], ["Ga", 0.6645, 0.837, 0.0005], ["Ga", 0.4999, 0.0005, 0.9979], ["Ga", 0.6649, 0.3325, 1.0], ["Ga", 0.8281, 0.6738, 0.9998], ["Ga", 0.8356, 0.1701, 0.9977], ["N", 0.1699, 0.6663, 0.0131], ["N", 0.3321, 0.9992, 0.0125], ["N", 0.1674, 0.1665, 0.0138], ["N", 0.3338, 0.4994, 0.0138], ["N", 0.4974, 0.835, 0.0131], ["N", 0.4978, 0.3287, 0.0137], ["N", 0.6596, 0.666, 0.0135], ["N", 0.8317, 0.0037, 0.0137], ["N", 0.668, 0.1664, 0.0121], ["N", 0.8325, 0.5043, 0.0122], ["N", 0.9998, 0.8344, 0.0131], ["N", 0.9994, 0.3357, 0.0135], ["Ga", 0.1677, 0.6669, 0.0533], ["Ga", 0.3338, 0.9998, 0.053], ["Ga", 0.1674, 0.1649, 0.0546], ["Ga", 0.3358, 0.5025, 0.0544], ["Ga", 0.4997, 0.8341, 0.0532], ["Ga", 0.4997, 0.3327, 0.0536], ["Ga", 0.6659, 0.6667, 0.0535], ["Ga", 0.8326, 0.0006, 0.0537], ["Ga", 0.6665, 0.1659, 0.0529], ["Ga", 0.8329, 0.5007, 0.0531], ["Ga", 0.0001, 0.8328, 0.0536], ["Ga", 0.9976, 0.3333, 0.0544], ["N", 0.0, 0.5, 0.067], ["N", 0.1667, 0.8333, 0.067], ["N", 0.0, 0.0, 0.067], ["N", 0.1667, 0.3333, 0.067], ["N", 0.3333, 0.6667, 0.067], ["N", 0.3333, 0.1667, 0.067], ["N", 0.5, 0.5, 0.067], ["N", 0.6667, 0.8333, 0.067], ["N", 0.5, 0.0, 0.067], ["N", 0.6667, 0.3333, 0.067], ["N", 0.8333, 0.6667, 0.067], ["N", 0.8333, 0.1667, 0.067], ["Ga", 0.0, 0.5, 0.1075], ["Ga", 0.1667, 0.8333, 0.1075], ["Ga", 0.0, 0.0, 0.1075], ["Ga", 0.1667, 0.3333, 0.1075], ["Ga", 0.3333, 0.6667, 0.1075], ["Ga", 0.3333, 0.1667, 0.1075], ["Ga", 0.5, 0.5, 0.1075], ["Ga", 0.6667, 0.8333, 0.1075], ["Ga", 0.5, 0.0, 0.1075], ["Ga", 0.6667, 0.3333, 0.1075], ["Ga", 0.8333, 0.6667, 0.1075], ["Ga", 0.8333, 0.1667, 0.1075], ["N", 0.1667, 0.6667, 0.1208], ["N", 0.3333, 1.0, 0.1208], ["N", 0.1667, 0.1667, 0.1208], ["N", 0.3333, 0.5, 0.1208], ["N", 0.5, 0.8333, 0.1208], ["N", 0.5, 0.3333, 0.1208], ["N", 0.6667, 0.6667, 0.1208], ["N", 0.8333, 1.0, 0.1208], ["N", 0.6667, 0.1667, 0.1208], ["N", 0.8333, 0.5, 0.1208], ["N", 0.0, 0.8333, 0.1208], ["N", 1.0, 0.3333, 0.1208], ["Ga", 0.1667, 0.6667, 0.1613], ["Ga", 0.3333, 1.0, 0.1613], ["Ga", 0.1667, 0.1667, 0.1613], ["Ga", 0.3333, 0.5, 0.1613], ["Ga", 0.5, 0.8333, 0.1613], ["Ga", 0.5, 0.3333, 0.1613], ["Ga", 0.6667, 0.6667, 0.1613], ["Ga", 0.8333, 1.0, 0.1613], ["Ga", 0.6667, 0.1667, 0.1613], ["Ga", 0.8333, 0.5, 0.1613], ["Ga", 0.0, 0.8333, 0.1613], ["Ga", 1.0, 0.3333, 0.1613], ["N", 0.0, 0.5, 0.1745], ["N", 0.1667, 0.8333, 0.1745], ["N", 0.0, 0.0, 0.1745], ["N", 0.1667, 0.3333, 0.1745], ["N", 0.3333, 0.6667, 0.1745], ["N", 0.3333, 0.1667, 0.1745], ["N", 0.5, 0.5, 0.1745], ["N", 0.6667, 0.8333, 0.1745], ["N", 0.5, 0.0, 0.1745], ["N", 0.6667, 0.3333, 0.1745], ["N", 0.8333, 0.6667, 0.1745], ["N", 0.8333, 0.1667, 0.1745], ["Ga", 0.0, 0.5, 0.215], ["Ga", 0.1667, 0.8333, 0.215], ["Ga", 0.0, 0.0, 0.215], ["Ga", 0.1667, 0.3333, 0.215], ["Ga", 0.3333, 0.6667, 0.215], ["Ga", 0.3333, 0.1667, 0.215], ["Ga", 0.5, 0.5, 0.215], ["Ga", 0.6667, 0.8333, 0.215], ["Ga", 0.5, 0.0, 0.215], ["Ga", 0.6667, 0.3333, 0.215], ["Ga", 0.8333, 0.6667, 0.215], ["Ga", 0.8333, 0.1667, 0.215], ["N", 0.1667, 0.6667, 0.2283], ["N", 0.3333, 1.0, 0.2283], ["N", 0.1667, 0.1667, 0.2283], ["N", 0.3333, 0.5, 0.2283], ["N", 0.5, 0.8333, 0.2283], ["N", 0.5, 0.3333, 0.2283], ["N", 0.6667, 0.6667, 0.2283], ["N", 0.8333, 1.0, 0.2283], ["N", 0.6667, 0.1667, 0.2283], ["N", 0.8333, 0.5, 0.2283], ["N", 0.0, 0.8333, 0.2283], ["N", 1.0, 0.3333, 0.2283], ["H", 0.3333, 1.0, 0.2494], ["H", 0.1667, 0.1667, 0.2494], ["H", 0.3333, 0.5, 0.2494], ["H", 0.5, 0.8333, 0.2494], ["H", 0.6667, 0.6667, 0.2494], ["H", 0.6667, 0.1667, 0.2494], ["H", 0.8333, 0.5, 0.2494], ["H", 0.0, 0.8333, 0.2494], ["H", 1.0, 0.3333, 0.2494], ["O", 0.4017, 0.6318, 0.8573], ["Y", 0.3341, 0.8108, 0.9382], ["Y", 0.3477, 0.0409, 0.8702], ["O", 0.595, 0.9678, 0.7287], ["Y", 0.4941, 0.1763, 0.9359], ["O", 0.9865, 0.9423, 0.9065], ["O", 0.4858, 0.4706, 0.9621], ["Y", 0.5135, 0.5711, 0.7633], ["O", 0.2931, 0.1443, 0.6215], ["O", 0.0475, 0.8931, 0.6688], ["O", 0.9658, 0.0952, 0.7809], ["O", 0.9589, 0.5441, 0.675], ["Nb", 0.0528, 0.6873, 0.8303], ["Y", 0.1378, 0.2168, 0.6482], ["Y", 0.7404, 0.403, 0.8771], ["O", 0.5362, 0.9848, 0.8501], ["O", 0.1254, 0.4068, 0.7864], ["Y", 0.3261, 0.1513, 0.7103], ["O", 0.743, 0.2322, 0.6934], ["O", 0.3312, 0.669, 0.6148], ["O", 0.1517, 0.4089, 0.7311], ["O", 0.9996, 0.0164, 0.9639], ["Y", 0.8836, 0.9332, 0.7441], ["Y", 0.8419, 0.0058, 0.937], ["O", 0.2057, 0.8024, 0.8593], ["O", 0.7841, 0.2786, 0.837], ["O", 0.9903, 0.4737, 0.6168], ["Y", 0.1769, 0.2617, 0.7583], ["O", 0.0012, 0.0268, 0.6183], ["O", 0.0294, 0.5794, 0.7315], ["O", 0.3692, 0.3916, 0.7933], ["Y", 0.0092, 0.1093, 0.8723], ["O", 0.8798, 0.139, 0.7242], ["O", 0.8712, 0.1911, 0.9603], ["O", 0.1409, 0.5659, 0.8414], ["Y", 0.86, 0.5321, 0.6367], ["O", 0.1841, 0.0818, 0.8576], ["O", 0.9985, 0.5035, 0.962], ["O", 0.0087, 0.5867, 0.7972], ["O", 0.4855, 0.1875, 0.824], ["Nb", 0.6148, 0.1311, 0.8256], ["O", 0.4115, 0.0848, 0.6758], ["O", 0.062, 0.236, 0.8332], ["O", 0.3945, 0.6725, 0.7342], ["O", 0.3872, 0.3722, 0.7359], ["O", 0.5957, 0.9673, 0.6726], ["Y", 0.8254, 0.5162, 0.9433], ["Y", 0.669, 0.182, 0.7377], ["O", 0.6744, 0.3343, 0.6227], ["Y", 0.5968, 0.1608, 0.6549], ["O", 0.3558, 0.6608, 0.9609], ["Y", 0.5187, 0.855, 0.7694], ["Y", 0.2396, 0.9466, 0.6445], ["O", 0.8938, 0.6229, 0.8529], ["O", 0.3191, 0.1516, 0.9607], ["O", 0.2355, 0.7712, 0.6702], ["Y", 0.9228, 0.2576, 0.798], ["Y", 0.8465, 0.766, 0.8833], ["O", 0.3036, 0.8212, 0.7732], ["Y", 0.2753, 0.4761, 0.8201], ["Nb", 0.7731, 0.0367, 0.6933], ["O", 0.1618, 0.817, 0.9612], ["Y", 0.3193, 0.4679, 0.7003], ["O", 0.4009, 0.6576, 0.6731], ["Y", 0.0102, 0.3686, 0.9305], ["Y", 0.4033, 0.8328, 0.7025], ["O", 0.6633, 0.3313, 0.9617], ["Y", 0.1706, 0.5665, 0.6463], ["Y", 0.1395, 0.9756, 0.9399], ["O", 0.9545, 0.1838, 0.9068], ["O", 0.4688, 0.1591, 0.746], ["Y", 0.0587, 0.7497, 0.6999], ["O", 0.9613, 0.7801, 0.7462], ["O", 0.6824, 0.8434, 0.6186], ["O", 0.8341, 0.3373, 0.7631], ["O", 0.5413, 0.2258, 0.8885], ["O", 0.6499, 0.4802, 0.7715], ["O", 0.1819, 0.3709, 0.6183], ["Y", 0.5948, 0.8357, 0.8682], ["O", 0.4141, 0.8165, 0.8939], ["O", 0.2945, 0.2786, 0.6801], ["Y", 0.4998, 0.809, 0.6396], ["O", 0.67, 0.8499, 0.9626], ["O", 0.8608, 0.4008, 0.9093], ["O", 0.6851, 0.8049, 0.9044], ["O", 0.2524, 0.8998, 0.7196], ["Y", 0.1883, 0.9211, 0.7613], ["Y", 0.8681, 0.5574, 0.7631], ["O", 0.8154, 0.6852, 0.6199], ["O", 0.1194, 0.7743, 0.6166], ["O", 0.4902, 0.0018, 0.9592], ["O", 0.7837, 0.8756, 0.6987], ["O", 0.8968, 0.0946, 0.6636], ["O", 0.173, 0.5639, 0.9041], ["O", 0.7293, 0.5638, 0.905], ["O", 0.6523, 0.0767, 0.7916], ["O", 0.1221, 0.3959, 0.6747], ["O", 0.8226, 0.9146, 0.8547], ["Nb", 0.262, 0.6662, 0.8736], ["O", 0.4009, 0.6476, 0.7914], ["Y", 0.9756, 0.3873, 0.7059], ["Y", 0.1994, 0.5946, 0.7605], ["Y", 0.8651, 0.8756, 0.6466], ["O", 0.2404, 0.1131, 0.7856], ["O", 0.4848, 0.9944, 0.6213], ["O", 0.6803, 0.7933, 0.7637], ["Y", 0.6073, 0.656, 0.9415], ["Y", 0.467, 0.274, 0.7822], ["O", 0.1271, 0.0715, 0.7339], ["Y", 0.0846, 0.0545, 0.8154], ["O", 0.8065, 0.6835, 0.9616], ["O", 0.3094, 0.9916, 0.9133], ["O", 0.0716, 0.8449, 0.8123]]}, "structure_after_r2scan": {"lattice_angstrom": [[9.567, 5.524, 0.0], [-9.567, 5.524, 0.0], [0.0, 0.0, 48.311]], "sites_fractional": [["Ga", 0.0034, 0.4999, 0.5798], ["Ga", 0.1587, 0.8234, 0.581], ["Ga", 0.0052, 0.0053, 0.5815], ["Ga", 0.1693, 0.336, 0.5821], ["Ga", 0.3319, 0.6666, 0.5783], ["Ga", 0.3243, 0.1605, 0.5848], ["Ga", 0.4987, 0.4986, 0.5745], ["Ga", 0.669, 0.8353, 0.5815], ["Ga", 0.4941, 0.9965, 0.5832], ["Ga", 0.6681, 0.3332, 0.5847], ["Ga", 0.8341, 0.6739, 0.5822], ["Ga", 0.8342, 0.1668, 0.5742], ["N", 0.1653, 0.6631, 0.5654], ["N", 0.3298, 0.9972, 0.5688], ["N", 0.1688, 0.1709, 0.5675], ["N", 0.3337, 0.4995, 0.5661], ["N", 0.5032, 0.8368, 0.5677], ["N", 0.4991, 0.329, 0.5699], ["N", 0.6658, 0.6674, 0.5674], ["N", 0.8343, 0.9998, 0.5671], ["N", 0.6641, 0.1661, 0.569], ["N", 0.8316, 0.5017, 0.5692], ["N", 0.9975, 0.8359, 0.5673], ["N", 0.0014, 0.3322, 0.5666], ["Ga", 0.1663, 0.6669, 0.5263], ["Ga", 0.3323, 0.9994, 0.5283], ["Ga", 0.1674, 0.1673, 0.5277], ["Ga", 0.3318, 0.4996, 0.5261], ["Ga", 0.5009, 0.8348, 0.5275], ["Ga", 0.4992, 0.3299, 0.5277], ["Ga", 0.6684, 0.6682, 0.5266], ["Ga", 0.8341, 0.9986, 0.5266], ["Ga", 0.6641, 0.1663, 0.5273], ["Ga", 0.8328, 0.5006, 0.5283], ["Ga", 0.0001, 0.8338, 0.5274], ["Ga", 0.0022, 0.3348, 0.5263], ["N", 0.0, 0.5, 0.5138], ["N", 0.1667, 0.8333, 0.5138], ["N", 0.0, 0.0, 0.5138], ["N", 0.1667, 0.3333, 0.5138], ["N", 0.3333, 0.6667, 0.5138], ["N", 0.3333, 0.1667, 0.5138], ["N", 0.5, 0.5, 0.5138], ["N", 0.6667, 0.8333, 0.5138], ["N", 0.5, 0.0, 0.5138], ["N", 0.6667, 0.3333, 0.5138], ["N", 0.8333, 0.6667, 0.5138], ["N", 0.8333, 0.1667, 0.5138], ["Ga", 0.0, 0.5, 0.4732], ["Ga", 0.1667, 0.8333, 0.4732], ["Ga", 0.0, 0.0, 0.4732], ["Ga", 0.1667, 0.3333, 0.4732], ["Ga", 0.3333, 0.6667, 0.4732], ["Ga", 0.3333, 0.1667, 0.4732], ["Ga", 0.5, 0.5, 0.4732], ["Ga", 0.6667, 0.8333, 0.4732], ["Ga", 0.5, 0.0, 0.4732], ["Ga", 0.6667, 0.3333, 0.4732], ["Ga", 0.8333, 0.6667, 0.4732], ["Ga", 0.8333, 0.1667, 0.4732], ["N", 0.1667, 0.6667, 0.46], ["N", 0.3333, 1.0, 0.46], ["N", 0.1667, 0.1667, 0.46], ["N", 0.3333, 0.5, 0.46], ["N", 0.5, 0.8333, 0.46], ["N", 0.5, 0.3333, 0.46], ["N", 0.6667, 0.6667, 0.46], ["N", 0.8333, 1.0, 0.46], ["N", 0.6667, 0.1667, 0.46], ["N", 0.8333, 0.5, 0.46], ["N", 0.0, 0.8333, 0.46], ["N", 1.0, 0.3333, 0.46], ["Ga", 0.1667, 0.6667, 0.4195], ["Ga", 0.3333, 1.0, 0.4195], ["Ga", 0.1667, 0.1667, 0.4195], ["Ga", 0.3333, 0.5, 0.4195], ["Ga", 0.5, 0.8333, 0.4195], ["Ga", 0.5, 0.3333, 0.4195], ["Ga", 0.6667, 0.6667, 0.4195], ["Ga", 0.8333, 1.0, 0.4195], ["Ga", 0.6667, 0.1667, 0.4195], ["Ga", 0.8333, 0.5, 0.4195], ["Ga", 0.0, 0.8333, 0.4195], ["Ga", 1.0, 0.3333, 0.4195], ["N", 0.0, 0.5, 0.4062], ["N", 0.1667, 0.8333, 0.4062], ["N", 0.0, 0.0, 0.4062], ["N", 0.1667, 0.3333, 0.4062], ["N", 0.3333, 0.6667, 0.4062], ["N", 0.3333, 0.1667, 0.4062], ["N", 0.5, 0.5, 0.4062], ["N", 0.6667, 0.8333, 0.4062], ["N", 0.5, 0.0, 0.4062], ["N", 0.6667, 0.3333, 0.4062], ["N", 0.8333, 0.6667, 0.4062], ["N", 0.8333, 0.1667, 0.4062], ["Ga", 0.0, 0.5, 0.3657], ["Ga", 0.1667, 0.8333, 0.3657], ["Ga", 0.0, 0.0, 0.3657], ["Ga", 0.1667, 0.3333, 0.3657], ["Ga", 0.3333, 0.6667, 0.3657], ["Ga", 0.3333, 0.1667, 0.3657], ["Ga", 0.5, 0.5, 0.3657], ["Ga", 0.6667, 0.8333, 0.3657], ["Ga", 0.5, 0.0, 0.3657], ["Ga", 0.6667, 0.3333, 0.3657], ["Ga", 0.8333, 0.6667, 0.3657], ["Ga", 0.8333, 0.1667, 0.3657], ["N", 0.1667, 0.6667, 0.3525], ["N", 0.3333, 1.0, 0.3525], ["N", 0.1667, 0.1667, 0.3525], ["N", 0.3333, 0.5, 0.3525], ["N", 0.5, 0.8333, 0.3525], ["N", 0.5, 0.3333, 0.3525], ["N", 0.6667, 0.6667, 0.3525], ["N", 0.8333, 1.0, 0.3525], ["N", 0.6667, 0.1667, 0.3525], ["N", 0.8333, 0.5, 0.3525], ["N", 0.0, 0.8333, 0.3525], ["N", 1.0, 0.3333, 0.3525], ["H", 0.3333, 1.0, 0.3314], ["H", 0.1667, 0.1667, 0.3314], ["H", 0.3333, 0.5, 0.3314], ["H", 0.5, 0.8333, 0.3314], ["H", 0.6667, 0.6667, 0.3314], ["H", 0.6667, 0.1667, 0.3314], ["H", 0.8333, 0.5, 0.3314], ["H", 0.0, 0.8333, 0.3314], ["H", 1.0, 0.3333, 0.3314], ["Ga", 0.0024, 0.5043, 0.9994], ["Ga", 0.1667, 0.8293, 0.9997], ["Ga", 0.9991, 0.0005, 0.0016], ["Ga", 0.167, 0.3331, 0.0076], ["Ga", 0.3413, 0.6659, 0.9987], ["Ga", 0.3355, 0.1664, 0.9984], ["Ga", 0.4977, 0.4905, 0.9996], ["Ga", 0.6681, 0.8395, 0.0014], ["Ga", 0.5005, 0.9992, 0.998], ["Ga", 0.6663, 0.3317, 1.0], ["Ga", 0.8275, 0.6725, 0.999], ["Ga", 0.8371, 0.1686, 0.9977], ["N", 0.1723, 0.6657, 0.0127], ["N", 0.3331, 0.9988, 0.0126], ["N", 0.17, 0.167, 0.0136], ["N", 0.335, 0.4991, 0.0138], ["N", 0.4996, 0.8356, 0.0135], ["N", 0.4995, 0.3277, 0.0138], ["N", 0.6606, 0.6663, 0.0135], ["N", 0.836, 0.005, 0.0141], ["N", 0.6693, 0.1652, 0.012], ["N", 0.8333, 0.504, 0.0122], ["N", 0.0001, 0.8322, 0.013], ["N", 0.0002, 0.3358, 0.0134], ["Ga", 0.1679, 0.6668, 0.0531], ["Ga", 0.3339, 0.9998, 0.0529], ["Ga", 0.1678, 0.165, 0.0545], ["Ga", 0.3358, 0.5024, 0.0544], ["Ga", 0.4998, 0.8343, 0.0535], ["Ga", 0.4999, 0.3323, 0.0536], ["Ga", 0.6661, 0.6667, 0.0535], ["Ga", 0.8333, 0.001, 0.0539], ["Ga", 0.6665, 0.1657, 0.0528], ["Ga", 0.8329, 0.5009, 0.0529], ["Ga", 0.9998, 0.8321, 0.0534], ["Ga", 0.9976, 0.3334, 0.0542], ["N", 0.0, 0.5, 0.067], ["N", 0.1667, 0.8333, 0.067], ["N", 0.0, 0.0, 0.067], ["N", 0.1667, 0.3333, 0.067], ["N", 0.3333, 0.6667, 0.067], ["N", 0.3333, 0.1667, 0.067], ["N", 0.5, 0.5, 0.067], ["N", 0.6667, 0.8333, 0.067], ["N", 0.5, 0.0, 0.067], ["N", 0.6667, 0.3333, 0.067], ["N", 0.8333, 0.6667, 0.067], ["N", 0.8333, 0.1667, 0.067], ["Ga", 0.0, 0.5, 0.1075], ["Ga", 0.1667, 0.8333, 0.1075], ["Ga", 0.0, 0.0, 0.1075], ["Ga", 0.1667, 0.3333, 0.1075], ["Ga", 0.3333, 0.6667, 0.1075], ["Ga", 0.3333, 0.1667, 0.1075], ["Ga", 0.5, 0.5, 0.1075], ["Ga", 0.6667, 0.8333, 0.1075], ["Ga", 0.5, 0.0, 0.1075], ["Ga", 0.6667, 0.3333, 0.1075], ["Ga", 0.8333, 0.6667, 0.1075], ["Ga", 0.8333, 0.1667, 0.1075], ["N", 0.1667, 0.6667, 0.1208], ["N", 0.3333, 1.0, 0.1208], ["N", 0.1667, 0.1667, 0.1208], ["N", 0.3333, 0.5, 0.1208], ["N", 0.5, 0.8333, 0.1208], ["N", 0.5, 0.3333, 0.1208], ["N", 0.6667, 0.6667, 0.1208], ["N", 0.8333, 1.0, 0.1208], ["N", 0.6667, 0.1667, 0.1208], ["N", 0.8333, 0.5, 0.1208], ["N", 0.0, 0.8333, 0.1208], ["N", 1.0, 0.3333, 0.1208], ["Ga", 0.1667, 0.6667, 0.1613], ["Ga", 0.3333, 1.0, 0.1613], ["Ga", 0.1667, 0.1667, 0.1613], ["Ga", 0.3333, 0.5, 0.1613], ["Ga", 0.5, 0.8333, 0.1613], ["Ga", 0.5, 0.3333, 0.1613], ["Ga", 0.6667, 0.6667, 0.1613], ["Ga", 0.8333, 1.0, 0.1613], ["Ga", 0.6667, 0.1667, 0.1613], ["Ga", 0.8333, 0.5, 0.1613], ["Ga", 0.0, 0.8333, 0.1613], ["Ga", 1.0, 0.3333, 0.1613], ["N", 0.0, 0.5, 0.1745], ["N", 0.1667, 0.8333, 0.1745], ["N", 0.0, 0.0, 0.1745], ["N", 0.1667, 0.3333, 0.1745], ["N", 0.3333, 0.6667, 0.1745], ["N", 0.3333, 0.1667, 0.1745], ["N", 0.5, 0.5, 0.1745], ["N", 0.6667, 0.8333, 0.1745], ["N", 0.5, 0.0, 0.1745], ["N", 0.6667, 0.3333, 0.1745], ["N", 0.8333, 0.6667, 0.1745], ["N", 0.8333, 0.1667, 0.1745], ["Ga", 0.0, 0.5, 0.215], ["Ga", 0.1667, 0.8333, 0.215], ["Ga", 0.0, 0.0, 0.215], ["Ga", 0.1667, 0.3333, 0.215], ["Ga", 0.3333, 0.6667, 0.215], ["Ga", 0.3333, 0.1667, 0.215], ["Ga", 0.5, 0.5, 0.215], ["Ga", 0.6667, 0.8333, 0.215], ["Ga", 0.5, 0.0, 0.215], ["Ga", 0.6667, 0.3333, 0.215], ["Ga", 0.8333, 0.6667, 0.215], ["Ga", 0.8333, 0.1667, 0.215], ["N", 0.1667, 0.6667, 0.2283], ["N", 0.3333, 1.0, 0.2283], ["N", 0.1667, 0.1667, 0.2283], ["N", 0.3333, 0.5, 0.2283], ["N", 0.5, 0.8333, 0.2283], ["N", 0.5, 0.3333, 0.2283], ["N", 0.6667, 0.6667, 0.2283], ["N", 0.8333, 1.0, 0.2283], ["N", 0.6667, 0.1667, 0.2283], ["N", 0.8333, 0.5, 0.2283], ["N", 0.0, 0.8333, 0.2283], ["N", 1.0, 0.3333, 0.2283], ["H", 0.3333, 1.0, 0.2494], ["H", 0.1667, 0.1667, 0.2494], ["H", 0.3333, 0.5, 0.2494], ["H", 0.5, 0.8333, 0.2494], ["H", 0.6667, 0.6667, 0.2494], ["H", 0.6667, 0.1667, 0.2494], ["H", 0.8333, 0.5, 0.2494], ["H", 0.0, 0.8333, 0.2494], ["H", 1.0, 0.3333, 0.2494], ["O", 0.406, 0.6175, 0.8592], ["Y", 0.3313, 0.8044, 0.9376], ["Y", 0.3568, 0.0306, 0.87], ["O", 0.6045, 0.9551, 0.7287], ["Y", 0.5015, 0.1695, 0.9354], ["O", 0.9891, 0.9319, 0.907], ["O", 0.4836, 0.4669, 0.9627], ["Y", 0.5244, 0.5603, 0.7642], ["O", 0.2952, 0.1402, 0.6217], ["O", 0.0538, 0.8837, 0.6686], ["O", 0.9763, 0.0843, 0.7813], ["O", 0.9679, 0.5356, 0.675], ["Nb", 0.0607, 0.676, 0.8304], ["Y", 0.1454, 0.2103, 0.6484], ["Y", 0.7461, 0.3895, 0.8761], ["O", 0.542, 0.9711, 0.8496], ["O", 0.1376, 0.3957, 0.787], ["Y", 0.3365, 0.1432, 0.7105], ["O", 0.7503, 0.2209, 0.6945], ["O", 0.3344, 0.6623, 0.6151], ["O", 0.1594, 0.3966, 0.7315], ["O", 0.007, 0.0114, 0.9642], ["Y", 0.8936, 0.9228, 0.7443], ["Y", 0.8513, 0.9996, 0.9368], ["O", 0.2147, 0.7924, 0.8595], ["O", 0.7929, 0.2626, 0.8372], ["O", 0.997, 0.4739, 0.6168], ["Y", 0.1862, 0.2503, 0.7586], ["O", 0.004, 0.0243, 0.6186], ["O", 0.0435, 0.5725, 0.7312], ["O", 0.3832, 0.3835, 0.7944], ["Y", 0.0173, 0.1004, 0.8724], ["O", 0.8855, 0.1254, 0.7252], ["O", 0.8769, 0.1853, 0.9605], ["O", 0.1478, 0.5543, 0.8425], ["Y", 0.8661, 0.5294, 0.6372], ["O", 0.1899, 0.0682, 0.8581], ["O", 0.9967, 0.5016, 0.9616], ["O", 0.0186, 0.5747, 0.7974], ["O", 0.4993, 0.1804, 0.824], ["Nb", 0.6238, 0.1176, 0.8251], ["O", 0.4233, 0.0847, 0.6753], ["O", 0.0717, 0.2247, 0.8334], ["O", 0.4051, 0.6599, 0.7348], ["O", 0.3967, 0.3605, 0.7368], ["O", 0.6005, 0.9579, 0.6731], ["Y", 0.82, 0.5116, 0.9421], ["Y", 0.6792, 0.1692, 0.739], ["O", 0.6832, 0.3298, 0.623], ["Y", 0.6088, 0.1546, 0.6554], ["O", 0.377, 0.6674, 0.9612], ["Y", 0.5276, 0.8421, 0.7696], ["Y", 0.25, 0.9432, 0.6446], ["O", 0.9008, 0.6129, 0.8523], ["O", 0.327, 0.1502, 0.9603], ["O", 0.2477, 0.7656, 0.6695], ["Y", 0.9342, 0.2474, 0.7984], ["Y", 0.8495, 0.7558, 0.8836], ["O", 0.313, 0.8088, 0.7722], ["Y", 0.2864, 0.466, 0.8207], ["Nb", 0.7782, 0.0255, 0.6941], ["O", 0.1642, 0.8153, 0.9612], ["Y", 0.3278, 0.4585, 0.7008], ["O", 0.4077, 0.6479, 0.6737], ["Y", 0.01, 0.3619, 0.9309], ["Y", 0.4117, 0.8205, 0.7032], ["O", 0.6629, 0.3268, 0.9619], ["Y", 0.1747, 0.5552, 0.6467], ["Y", 0.1475, 0.976, 0.9395], ["O", 0.9763, 0.1812, 0.9079], ["O", 0.4778, 0.1471, 0.746], ["Y", 0.0697, 0.7418, 0.6995], ["O", 0.9734, 0.771, 0.7461], ["O", 0.6859, 0.8408, 0.6191], ["O", 0.8496, 0.3299, 0.7627], ["O", 0.5468, 0.2142, 0.8886], ["O", 0.6615, 0.4695, 0.7713], ["O", 0.1851, 0.365, 0.6187], ["Y", 0.598, 0.8228, 0.8689], ["O", 0.4204, 0.8089, 0.8944], ["O", 0.3017, 0.2701, 0.6806], ["Y", 0.5011, 0.8016, 0.6401], ["O", 0.6791, 0.8584, 0.9638], ["O", 0.8545, 0.3812, 0.91], ["O", 0.687, 0.7925, 0.9057], ["O", 0.2637, 0.8937, 0.7188], ["Y", 0.2006, 0.9125, 0.7608], ["Y", 0.8795, 0.5483, 0.763], ["O", 0.818, 0.6799, 0.6202], ["O", 0.1233, 0.7753, 0.6167], ["O", 0.4885, 0.9939, 0.9595], ["O", 0.7903, 0.8645, 0.6986], ["O", 0.9027, 0.0888, 0.6644], ["O", 0.1767, 0.566, 0.9063], ["O", 0.7382, 0.5493, 0.9022], ["O", 0.661, 0.0668, 0.7905], ["O", 0.1306, 0.387, 0.6752], ["O", 0.8258, 0.9056, 0.8561], ["Nb", 0.2662, 0.656, 0.8744], ["O", 0.412, 0.6386, 0.7924], ["Y", 0.9834, 0.377, 0.7064], ["Y", 0.2082, 0.5815, 0.7606], ["Y", 0.8717, 0.8708, 0.6469], ["O", 0.2518, 0.1037, 0.7856], ["O", 0.4887, 0.99, 0.6217], ["O", 0.6905, 0.7818, 0.7641], ["Y", 0.5841, 0.6601, 0.9438], ["Y", 0.4774, 0.2641, 0.782], ["O", 0.1363, 0.0613, 0.7341], ["Y", 0.0958, 0.0442, 0.8155], ["O", 0.7974, 0.6755, 0.9613], ["O", 0.3149, 0.9834, 0.9133], ["O", 0.0829, 0.8348, 0.8125]]}, "definitions": "The barrier for holes is the channel's valence edge less the insulator's, and that for electrons is the insulator's conduction edge less the channel's. By our own rule, the glass's valence edge passes over one filled level for every 20 anions, which in oxides usually puts it 0.2 to 0.7 eV under the highest, and with nitrogen can put it further. Its conduction edge passes over up to as many empty levels that are spread over fewer than ten atoms.", "run_times": ["r²SCAN and HSE06 on the channel's crystal (4 atoms): 11 s on 16 vCPUs (Intel Xeon).", "melt, quench and vibrations of the glass with PET-MAD, 6 runs (99 atoms): 1,892 to 1,961 s each on 4 vCPUs (AMD EPYC).", "r²SCAN relaxation of the glass in the DFT code, 6 runs (99 atoms): 139 to 394 s each on 16 vCPUs (AMD EPYC).", "levels of the glass in the DFT code, once with HSE06 and twice with dielectric-dependent PBE0, 6 runs (99 atoms): 186 to 513 s each on 16 vCPUs (AMD EPYC).", "melt and quench of the insulator on the channel with PET-MAD, 10 runs (281 atoms): 784 to 1,412 s each on 16 vCPUs (AMD EPYC, Intel Xeon).", "r²SCAN relaxation of the stack in the DFT code, 10 runs (371 atoms): 398 to 1,115 s each on 16 vCPUs (AMD EPYC, Intel Xeon)."]}